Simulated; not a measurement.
{"formula": "Sr4SbNTe", "space_group": "Cmcm", "property": "electric field gradients and quadrupole couplings", "method": {"name": "r²SCAN+rVV10", "program": "dft", "known_error": "In our tests on 74 crystals, 83 quadrupole couplings of various elements lay typically 10% from the measured ones, and within 25% four times in five, though small ones can be far off."}, "notes": ["The gradients are for atoms at rest. Vzz is the tensor's principal value of largest size. A coupling is the size of eQVzz/h, for the isotope's tabulated quadrupole moment Q (Stone, IAEA, INDC(NDS)-0833, 2021). A site's number counts its element's sites in the structure's order.", "Spin–orbit coupling is left out, which can move the gradients at and beside Sb and Te. In our tests it moved some heavy elements' by next to nothing, and Bi's in Bi₂Se₃ by over half.", "The remaining notes are on the crystal's structure and ground state.", "Without spin–orbit coupling, a narrow gap in r²SCAN+rVV10 of a compound of Sb, Te, Hg or Tl can be too wide as well as too narrow."], "values": {"sites": {"Sr1": {"Vzz_1e21_V_per_m2": -9.64, "asymmetry": 0.59, "isotope": "87Sr", "quadrupole_coupling_size_MHz": 71.1, "highest_NQR_line_MHz": 11.5}, "Sr2": {"Vzz_1e21_V_per_m2": -9.15, "asymmetry": 0.64, "isotope": "87Sr", "quadrupole_coupling_size_MHz": 67.5, "highest_NQR_line_MHz": 10.9}, "Sr3": {"Vzz_1e21_V_per_m2": -21.4, "asymmetry": 0.3, "isotope": "87Sr", "quadrupole_coupling_size_MHz": 158, "highest_NQR_line_MHz": 26.1}, "Sb": {"Vzz_1e21_V_per_m2": -7.06, "asymmetry": 0.12, "Vzz_axis": "along b (towards a neighbouring Sr)", "isotope": "121Sb", "quadrupole_coupling_size_MHz": 92.6, "highest_NQR_line_MHz": 27.7}, "N": {"Vzz_1e21_V_per_m2": 2.13, "asymmetry": 0.05, "isotope": "14N", "quadrupole_coupling_size_MHz": 1.05, "highest_NQR_line_MHz": 0.802}, "Te": {"Vzz_1e21_V_per_m2": -5.52, "asymmetry": 0.15}}}, "structure": {"cell": {"a": 7.178, "b": 16.815, "c": 7.179}, "sites": [["Sr", "4c", 0, 0.0883, 0.25], ["Sr", "4c", 0, 0.4061, 0.25], ["Sr", "8d", 0.25, 0.25, 0], ["Sb", "4c", 0, 0.89, 0.25], ["N", "4c", 0, 0.253, 0.25], ["Te", "4c", 0, 0.6083, 0.25]], "relaxed_in": "r²SCAN+rVV10", "starting_structure": "a calculated one from the Alexandria database"}, "ground_state": {"method": "r²SCAN+rVV10", "program": "dft", "energy_above_hull_meV_per_atom": 26, "magnetic_order": "none"}, "notes_on_the_results": {"notes": ["By Löwdin's projections, Sb's p orbital along the axis of Vzz holds 1.38 electrons, and the two across it 1.33 each on average. These counts move charge from anions to cations, so they compare only between sites with like neighbours, and to about 0.03 electron. In our tests an imbalance of under 0.2 electron followed the gradient poorly."]}, "run_times": {"this_property": ["r²SCAN+rVV10 single point with electric field gradients (14 atoms, 120 k-points): 10 s on 16 vCPUs (AMD EPYC).", "r²SCAN+rVV10 single point (14 atoms, 120 k-points): 16 s on 16 vCPUs (AMD EPYC).", "Together these used 6.9 vCPU-minutes."]}}